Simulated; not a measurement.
{"series": "Responses to fields and strains: Al0.75Sc0.25N with 8 X on cation sites, in a cell of 48 formula units, as a film at +2% strain", "what_changes": "the element X", "about": "These values are gathered from the members' own records, and the series may have further members that aren't given here. A pair of members is compared in the methods that have both. The methods disagree on it if two put it in opposite orders, each by more than any stated margin, and it's otherwise too close to tell if one is within that margin. Signs are counted likewise. A percentage is null where the mean size is within the margin. Agreement between methods doesn't show that they're right.", "quantities": [{"quantity": "the wurtzite phase's static permittivity along c", "methods_and_checks": ["DFT, for one domain at 0 K, from structures that the learned potential PET-MAD proposed. Each functional has its own relaxations. Against measurements, the static permittivity of stress-free cells in r²SCAN+rVV10 had errors of −35 to +15% (9 values) in AlN and its alloys."], "members": [{"member": "Y", "r²SCAN+rVV10": 16.03, "r²SCAN": 16.0, "PBEsol": 17.71, "LDA": 17.51}, {"member": "La", "r²SCAN+rVV10": 17.1, "r²SCAN": 17.28, "PBEsol": 18.4, "LDA": 18.15}, {"member": "Ga", "r²SCAN+rVV10": 13.28, "r²SCAN": 13.28, "PBEsol": 14.27, "LDA": 14.01}], "agreement": {"margin": 0.05, "all methods": {"on_each_member's_sign": {"agree": 3, "disagree": 0}, "on_each_pair's_order": {"agree": 3, "disagree": 0}}, "r²SCAN against r²SCAN+rVV10": {"on_each_member's_sign": {"agree": 3, "disagree": 0}, "on_each_pair's_order": {"agree": 3, "disagree": 0}, "mean_difference": 0.05, "mean_absolute_difference_as_percent_of_the_mean_size": 0.5, "mean_absolute_difference_in_changes_between_members_as_percent_of_their_mean_size": 5.5}, "PBEsol against r²SCAN+rVV10": {"on_each_member's_sign": {"agree": 3, "disagree": 0}, "on_each_pair's_order": {"agree": 3, "disagree": 0}, "mean_difference": 1.32, "mean_absolute_difference_as_percent_of_the_mean_size": 8.6, "mean_absolute_difference_in_changes_between_members_as_percent_of_their_mean_size": 18.1}, "LDA against r²SCAN+rVV10": {"on_each_member's_sign": {"agree": 3, "disagree": 0}, "on_each_pair's_order": {"agree": 3, "disagree": 0}, "mean_difference": 1.09, "mean_absolute_difference_as_percent_of_the_mean_size": 7.0, "mean_absolute_difference_in_changes_between_members_as_percent_of_their_mean_size": 19.6}}}, {"quantity": "the wurtzite phase's e33, in C/m²", "methods_and_checks": ["DFT, for one domain at 0 K, from structures that the learned potential PET-MAD proposed. Each functional has its own relaxations. Against measurements, the constants e of stress-free cells in r²SCAN+rVV10 had errors of −13 to +24% (14 values) in AlN and its alloys."], "members": [{"member": "Y", "r²SCAN+rVV10": 3.08, "r²SCAN": 2.99, "PBEsol": 3.42, "LDA": 3.57}, {"member": "La", "r²SCAN+rVV10": 2.52, "r²SCAN": 2.45, "PBEsol": 2.79, "LDA": 2.95}, {"member": "Ga", "r²SCAN+rVV10": 2.6, "r²SCAN": 2.52, "PBEsol": 2.75, "LDA": 2.88}], "agreement": {"margin": 0.015, "all methods": {"on_each_member's_sign": {"agree": 3, "disagree": 0}, "on_each_pair's_order": {"agree": 2, "disagree": 1}}, "r²SCAN against r²SCAN+rVV10": {"on_each_member's_sign": {"agree": 3, "disagree": 0}, "on_each_pair's_order": {"agree": 3, "disagree": 0}, "mean_difference": -0.08, "mean_absolute_difference_as_percent_of_the_mean_size": 2.9, "mean_absolute_difference_in_changes_between_members_as_percent_of_their_mean_size": 3.6}, "PBEsol against r²SCAN+rVV10": {"on_each_member's_sign": {"agree": 3, "disagree": 0}, "on_each_pair's_order": {"agree": 2, "disagree": 1}, "mean_difference": 0.253, "mean_absolute_difference_as_percent_of_the_mean_size": 9.3, "mean_absolute_difference_in_changes_between_members_as_percent_of_their_mean_size": 33.9}, "LDA against r²SCAN+rVV10": {"on_each_member's_sign": {"agree": 3, "disagree": 0}, "on_each_pair's_order": {"agree": 2, "disagree": 1}, "mean_difference": 0.4, "mean_absolute_difference_as_percent_of_the_mean_size": 14.6, "mean_absolute_difference_in_changes_between_members_as_percent_of_their_mean_size": 37.5}}}, {"quantity": "the wurtzite phase's d33 with its plane clamped, in pm/V", "methods_and_checks": ["DFT, for one domain at 0 K, from structures that the learned potential PET-MAD proposed. Each functional has its own relaxations. Against measurements, the constants d of stress-free cells in r²SCAN+rVV10 had errors of −22 to +28% (9 values) in AlN and its alloys."], "members": [{"member": "Y", "r²SCAN+rVV10": 18.36, "r²SCAN": 17.67, "PBEsol": 23.79, "LDA": 24.02}, {"member": "La", "r²SCAN+rVV10": 13.62, "r²SCAN": 13.2, "PBEsol": 17.28, "LDA": 17.95}, {"member": "Ga", "r²SCAN+rVV10": 12.11, "r²SCAN": 11.62, "PBEsol": 14.3, "LDA": 14.52}], "agreement": {"margin": 0.05, "all methods": {"on_each_member's_sign": {"agree": 3, "disagree": 0}, "on_each_pair's_order": {"agree": 3, "disagree": 0}}, "r²SCAN against r²SCAN+rVV10": {"on_each_member's_sign": {"agree": 3, "disagree": 0}, "on_each_pair's_order": {"agree": 3, "disagree": 0}, "mean_difference": -0.533, "mean_absolute_difference_as_percent_of_the_mean_size": 3.6, "mean_absolute_difference_in_changes_between_members_as_percent_of_their_mean_size": 4.3}, "PBEsol against r²SCAN+rVV10": {"on_each_member's_sign": {"agree": 3, "disagree": 0}, "on_each_pair's_order": {"agree": 3, "disagree": 0}, "mean_difference": 3.76, "mean_absolute_difference_as_percent_of_the_mean_size": 25.6, "mean_absolute_difference_in_changes_between_members_as_percent_of_their_mean_size": 51.8}, "LDA against r²SCAN+rVV10": {"on_each_member's_sign": {"agree": 3, "disagree": 0}, "on_each_pair's_order": {"agree": 3, "disagree": 0}, "mean_difference": 4.13, "mean_absolute_difference_as_percent_of_the_mean_size": 28.1, "mean_absolute_difference_in_changes_between_members_as_percent_of_their_mean_size": 52.0}}}, {"quantity": "the wurtzite phase's thickness coupling kt², in %", "methods_and_checks": ["DFT, for one domain at 0 K, from structures that the learned potential PET-MAD proposed. Each functional has its own relaxations. Against measurements, the coupling of stress-free cells in r²SCAN+rVV10 had errors of −4 to +94% (7 values) in AlN and its alloys."], "members": [{"member": "Y", "r²SCAN+rVV10": 28.5, "r²SCAN": 27.1, "PBEsol": 34.1, "LDA": 35.6}, {"member": "La", "r²SCAN+rVV10": 18.5, "r²SCAN": 17.4, "PBEsol": 22.8, "LDA": 24.8}, {"member": "Ga", "r²SCAN+rVV10": 21.1, "r²SCAN": 19.9, "PBEsol": 23.7, "LDA": 25.2}], "agreement": {"margin": 0.15, "all methods": {"on_each_member's_sign": {"agree": 3, "disagree": 0}, "on_each_pair's_order": {"agree": 3, "disagree": 0}}, "r²SCAN against r²SCAN+rVV10": {"on_each_member's_sign": {"agree": 3, "disagree": 0}, "on_each_pair's_order": {"agree": 3, "disagree": 0}, "mean_difference": -1.23, "mean_absolute_difference_as_percent_of_the_mean_size": 5.4, "mean_absolute_difference_in_changes_between_members_as_percent_of_their_mean_size": 3.0}, "PBEsol against r²SCAN+rVV10": {"on_each_member's_sign": {"agree": 3, "disagree": 0}, "on_each_pair's_order": {"agree": 3, "disagree": 0}, "mean_difference": 4.17, "mean_absolute_difference_as_percent_of_the_mean_size": 18.4, "mean_absolute_difference_in_changes_between_members_as_percent_of_their_mean_size": 30.0}, "LDA against r²SCAN+rVV10": {"on_each_member's_sign": {"agree": 3, "disagree": 0}, "on_each_pair's_order": {"agree": 3, "disagree": 0}, "mean_difference": 5.83, "mean_absolute_difference_as_percent_of_the_mean_size": 25.7, "mean_absolute_difference_in_changes_between_members_as_percent_of_their_mean_size": 30.0}}}, {"quantity": "the wurtzite phase's C33, in GPa", "methods_and_checks": ["DFT, for one domain at 0 K, from structures that the learned potential PET-MAD proposed. Each functional has its own relaxations. Against measurements, the stiffness of stress-free cells in r²SCAN+rVV10 had errors of −16 to +14% (19 values) in AlN and its alloys."], "members": [{"member": "Y", "r²SCAN+rVV10": 168.0, "r²SCAN": 169.0, "PBEsol": 144.0, "LDA": 149.0}, {"member": "La", "r²SCAN+rVV10": 185.0, "r²SCAN": 185.0, "PBEsol": 161.0, "LDA": 165.0}, {"member": "Ga", "r²SCAN+rVV10": 215.0, "r²SCAN": 217.0, "PBEsol": 192.0, "LDA": 198.0}], "agreement": {"margin": 1.5, "all methods": {"on_each_member's_sign": {"agree": 3, "disagree": 0}, "on_each_pair's_order": {"agree": 3, "disagree": 0}}, "r²SCAN against r²SCAN+rVV10": {"on_each_member's_sign": {"agree": 3, "disagree": 0}, "on_each_pair's_order": {"agree": 3, "disagree": 0}, "mean_difference": 1.0, "mean_absolute_difference_as_percent_of_the_mean_size": 0.5, "mean_absolute_difference_in_changes_between_members_as_percent_of_their_mean_size": 4.3}, "PBEsol against r²SCAN+rVV10": {"on_each_member's_sign": {"agree": 3, "disagree": 0}, "on_each_pair's_order": {"agree": 3, "disagree": 0}, "mean_difference": -23.7, "mean_absolute_difference_as_percent_of_the_mean_size": 12.5, "mean_absolute_difference_in_changes_between_members_as_percent_of_their_mean_size": 2.1}, "LDA against r²SCAN+rVV10": {"on_each_member's_sign": {"agree": 3, "disagree": 0}, "on_each_pair's_order": {"agree": 3, "disagree": 0}, "mean_difference": -18.7, "mean_absolute_difference_as_percent_of_the_mean_size": 9.9, "mean_absolute_difference_in_changes_between_members_as_percent_of_their_mean_size": 6.4}}}]}